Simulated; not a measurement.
{"formula": "MgCdTe2", "space_group": "Pmc2_1", "property": "vacancy", "of": {"defect": "Cd vacancy", "charge": 0}, "method": {"name": "r²SCAN+rVV10 supercell, relaxed in a fixed cell", "program": "dft", "known_error": "In 25 pure metals the vacancy's energy was 0.3 eV from the measured one on average and up to 1.1 eV off, and five vacancies other than O's in compounds with a gap were 0.2 to 1.1 eV too low; no alloy or metallic compound was checked, and of magnetic compounds only two oxides, whose O vacancies were 0.3 and 0.9 eV too high."}, "notes": ["It is in a supercell of 64 atoms that repeats every 14.2 Å.", "In the compound the chemical potential of Cd is at most its element's, and wherever it is lower, the vacancy costs less by as much.", "Only the neutral defect was calculated, though in a crystal with a gap a charged one may cost less.", "The values leave out spin–orbit coupling.", "The remaining notes are on the crystal's structure and ground state.", "The gap in r²SCAN+rVV10 is typically 20 to 30% too narrow, by our tests.", "With spin–orbit coupling a gap in r²SCAN+rVV10 is usually too narrow, so it needn't be nearer the real one than the gap without."], "caution": "Some of these results are doubtful; see the notes after them.", "structure": {"cell": {"a": 4.588, "b": 7.908, "c": 7.498}, "sites": [["Mg", "2a", 0, 0.1665, 0], ["Cd", "2b", 0.5, 0.3332, 0.4986], ["Te", "2a", 0, 0.1639, 0.6283], ["Te", "2b", 0.5, 0.3293, 0.1211]], "relaxed_in": "r²SCAN+rVV10", "starting_structure": "a calculated one from the Alexandria database"}, "values": {"formation_energy_with_its_atom_put_in_its_element_eV": 3.26, "element_as": "hcp Cd (space group P6_3/mmc)", "change_of_net_moment_muB": 0.0}, "ground_state": {"method": "r²SCAN+rVV10", "program": "dft", "energy_above_hull_meV_per_atom": 4, "magnetic_order": "none"}, "notes_on_the_results": {"notes": ["With no atom moved, it would take 3.62 eV in a run without spin, and perhaps far less with spin.", "Relaxing moves the nearest atoms: 4 Te by 0.23 to 0.64 Å inwards. The only distance that shortens by 0.4 Å or more, to under 3.6 Å, is Te–Te, from 4.59 to 2.81 Å. Further out, 2 Cd move by 0.6 Å.", "The crystal's gap in r²SCAN+rVV10 is 2.07 eV, and the vacancy leaves 2.0 empty states in it, about 1.5 eV above the valence band. Its filled levels lie up to about 0.2 eV above the valence band.", "A learned potential (PET-OMat) gave DFT its first guess, and found no other low minimum by pushing the atoms around this vacancy. Four further starting structures for DFT had a new bond between two of the vacancy's anions. One of those gave the lowest form. Also relaxed: the same site from its first guess, 0.08 eV higher (its largest move is Te's 0.32 Å); the same site from a starting structure with bonded anions, 0.16 eV higher (its largest move is Te's 1.26 Å and its shortest new contact is Te–Te at 2.84 Å); the same site from a starting structure with bonded anions, 0.18 eV higher (its largest move is Te's 1.33 Å and its shortest new contact is Te–Te at 2.84 Å)."]}, "run_times": {"this_property": ["The learned potential PET-OMat, relaxations of a supercell with a vacancy (63 atoms, 1 defect position): 25 s on 16 vCPUs (Intel Xeon).", "r²SCAN+rVV10 relaxation in a fixed cell, 9 runs (4 k-points): from 51 s (63 atoms, 4 steps) to 2.1 min (63 atoms, 8 steps) on 16 vCPUs (AMD EPYC), summing to 13 min.", "r²SCAN+rVV10 single point, 20 runs (63 atoms): from 32 s (4 k-points) to 6.2 min (4 k-points, spin-polarised) on 16 vCPUs (AMD EPYC), summing to 32 min.", "r²SCAN+rVV10 single point, 2 runs (8 atoms): 14 s (32 k-points) and 18 s (64 k-points) on 4 vCPUs (AMD EPYC).", "Together these used 12 vCPU-hours.", "Its runs, timed or not, include those on the perfect crystal, but not any shared ones behind its element's energy."]}}